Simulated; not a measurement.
{"formula": "Ni15RhZn4", "space_group": "P4/mmm", "property": "electric field gradients and quadrupole couplings", "method": {"name": "r²SCAN", "program": "our DFT code", "known_error": "In our tests on 74 crystals, none a known magnet or with a U, 83 quadrupole couplings lay typically 10% from the measured ones, but small ones can be far off, and in four salts with nearly degenerate d orbitals Fe's Mössbauer splittings were mostly 1.6 to 3 times too large."}, "notes": ["The gradients are for atoms at rest. Vzz is the tensor's principal value of largest size. A coupling is the size of eQVzz/h, for the isotope's tabulated quadrupole moment Q (Stone, IAEA, INDC(NDS)-0833, 2021). A site's number counts its element's sites in the structure's order.", "The gradients are those of the magnetic state, whose order, uneven filling of the orbitals or slight distortion can give a site a gradient or an asymmetry that the structure's symmetry forbids. Where it makes a site's atoms differ, the largest is given. An NQR line leaves out the hyperfine field of that order, which would split it.", "The remaining notes are on the crystal's structure and ground state.", "r²SCAN can give a metal moments that are too large, or that the real one lacks, and can choose the wrong order."], "caution": "Some of these results are doubtful; see the notes after them.", "structure": {"cell": {"a": 3.553, "c": 17.589}, "sites": [["Ni", "1a", 0, 0, 0], ["Ni", "2e", 0, 0.5, 0.5], ["Ni", "2g", 0, 0, 0.2012], ["Ni", "2g", 0, 0, 0.4005], ["Ni", "4i", 0, 0.5, 0.1016], ["Ni", "4i", 0, 0.5, 0.3011], ["Rh", "1c", 0.5, 0.5, 0], ["Zn", "2h", 0.5, 0.5, 0.2027], ["Zn", "2h", 0.5, 0.5, 0.4007]], "relaxed_in": "r²SCAN", "starting_structure": "a calculated one from the Alexandria database"}, "values": {"sites": {"Ni1": {"Vzz_1e21_V_per_m2": 1.2, "asymmetry": 0.0, "isotope": "61Ni", "quadrupole_coupling_size_MHz": 4.7, "highest_NQR_line_MHz": 2.35}, "Ni2": {"Vzz_1e21_V_per_m2": -0.64, "asymmetry": 0.59, "isotope": "61Ni", "quadrupole_coupling_size_MHz": 2.5, "highest_NQR_line_MHz": 1.32}, "Ni3": {"Vzz_1e21_V_per_m2": 0.49, "asymmetry": 0.0, "isotope": "61Ni", "quadrupole_coupling_size_MHz": 1.91, "highest_NQR_line_MHz": 0.953}, "Ni4": {"Vzz_1e21_V_per_m2": -0.29, "asymmetry": 0.0, "isotope": "61Ni", "quadrupole_coupling_size_MHz": 1.12, "highest_NQR_line_MHz": 0.559}, "Ni5": {"Vzz_1e21_V_per_m2": 0.71, "asymmetry": 0.19, "isotope": "61Ni", "quadrupole_coupling_size_MHz": 2.77, "highest_NQR_line_MHz": 1.39}, "Ni6": {"Vzz_1e21_V_per_m2": 0.09, "asymmetry": 0.03, "isotope": "61Ni", "quadrupole_coupling_size_MHz": 0.345, "highest_NQR_line_MHz": 0.173}, "Rh": {"Vzz_1e21_V_per_m2": -1.25, "asymmetry": 0.0}, "Zn1": {"Vzz_1e21_V_per_m2": 0.18, "asymmetry": 0.0, "Vzz_axis": "along c", "isotope": "67Zn", "quadrupole_coupling_size_MHz": 0.541, "highest_NQR_line_MHz": 0.162}, "Zn2": {"Vzz_1e21_V_per_m2": 0.07, "asymmetry": 0.0, "Vzz_axis": "along c", "isotope": "67Zn", "quadrupole_coupling_size_MHz": 0.214, "highest_NQR_line_MHz": 0.064}}}, "ground_state": {"method": "r²SCAN", "program": "our DFT code", "energy_above_hull_meV_per_atom": 37, "magnetic_order": "ferromagnetic"}, "notes_on_the_results": {"notes": ["At Zn2, a coarser mesh of k-points changes the gradient by 22%.", "The gradient at Ni1, Ni2, Ni3, Ni4, Ni5 and Ni6 is less sure than the known error says. In our repeats of gradients over 0.3 × 10²¹ V/m² that passed our other checks, our DFT code's and VASP's sizes differed by over a quarter at 17 of 48 sites of Ni and 12 of 44 of Ir, against 4% of all others.", "At Ni1, Ni2, Ni3, Ni4, Ni5, Ni6 and Rh, a coarser mesh of k-points may change the gradient by up to a quarter, or by 0.04 × 10²¹ V/m² where it is small.", "The remaining notes are on the crystal's structure and ground state.", "The ground state leaves out spin–orbit coupling, which is strong on Rh, and can change or remove the moments, and with them the order and any gap."]}, "run_times": {"this_property": ["Our DFT code, r²SCAN single point with electric field gradients, 2 runs (20 atoms, spin-polarised): 2.0 min (392 k-points) and 2.6 min (900 k-points) on 16 vCPUs (Intel Xeon)."]}}